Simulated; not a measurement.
{"formula": "TaAs", "space_group": "I4_1md", "property": "electric field gradients and quadrupole couplings", "method": {"name": "r²SCAN", "program": "our DFT code", "known_error": "In our tests on 74 crystals, 83 quadrupole couplings of various elements lay typically 10% from the measured ones, and within 25% four times in five, though small ones can be far off."}, "notes": ["The gradients are for atoms at rest. Vzz is the tensor's principal value of largest size. A coupling is the size of eQVzz/h, for the isotope's tabulated quadrupole moment Q (Stone, IAEA, INDC(NDS)-0833, 2021).", "Spin–orbit coupling is left out, which can move the gradients at and beside Ta. In our tests it moved some heavy elements' by next to nothing, and Bi's in Bi₂Se₃ by over half."], "caution": "Some of these results are doubtful; see the notes after them.", "values": {"sites": {"Ta": {"Vzz_1e21_V_per_m2": 2.89, "asymmetry": 0.82, "isotope": "181Ta", "quadrupole_coupling_size_MHz": 222, "highest_NQR_line_MHz": 44.1}, "As": {"Vzz_1e21_V_per_m2": 1.93, "asymmetry": 0.02, "Vzz_axis": "along c", "isotope": "75As", "quadrupole_coupling_size_MHz": 14.5, "highest_NQR_line_MHz": 7.26}}}, "structure": {"cell": {"a": 3.442, "c": 11.713}, "sites": [["Ta", "4a", 0, 0, 0], ["As", "4a", 0, 0, 0.4174]], "relaxed_in": "r²SCAN", "starting_structure": "a calculated one from the Materials Project"}, "measured": ["The measured asymmetry of the field gradient of its Ta atoms is 0.558, at the Ta site, at 4.2 K, by nuclear quadrupole resonance, on powdered single crystals (Kubo et al., arXiv:2307.16009, 2023)."], "ground_state": {"method": "r²SCAN", "program": "our DFT code", "energy_above_hull_meV_per_atom": 0, "magnetic_order": "none"}, "notes_on_the_results": {"notes": ["By Löwdin's projections, As's p orbital along the axis of Vzz holds 1.21 electrons, and the two across it 1.24 each on average. These counts move charge from anions to cations, so they compare only between sites with like neighbours, and to about 0.03 electron. So small an imbalance says little about the gradient.", "At Ta, a coarser mesh of k-points may change the gradient by up to a quarter, or by 0.04 × 10²¹ V/m² where it is small.", "Where the asymmetry is near 1, Vzz's sign and axis say little.", "The remaining notes are on the crystal's structure and ground state.", "Only estimates put some other structures of this formula higher, so one may still be lower. They rest partly on a stored DFT result in VASP's r²SCAN, shifted by a fit to the scale of our DFT code's r²SCAN, and partly on a structure that a learned potential relaxed, and DFT didn't.", "The ground state's bands, in r²SCAN, touch or overlap only slightly, and that functional can close a real gap."]}, "run_times": {"this_property": ["Our DFT code, r²SCAN single point with electric field gradients (4 atoms, 15,552 k-points): 24 s on 16 vCPUs (Intel Xeon).", "Our DFT code, r²SCAN single point with electric field gradients (4 atoms, 6,561 k-points): 22 s on 4 vCPUs (AMD EPYC).", "Our DFT code, r²SCAN single point (4 atoms, 3,087 k-points): 18 s on 4 vCPUs (AMD EPYC).", "Together these used 9.1 vCPU-minutes."]}}